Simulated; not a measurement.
{"formula": "SnGeTe2", "space_group": "Pm", "property": "quasiparticle band gap", "method": {"name": "G₀W₀ from HSE06, without phonons or spin–orbit coupling", "program": "dft", "known_error": "We have no test from so narrow a gap in HSE06, and in our tests on six crystals whose gaps in r²SCAN are too narrow to start from, G₀W₀ from HSE06 without spin–orbit coupling was 0.1 to 0.5 eV wider than the measured gap."}, "notes": ["Those differ slightly, which adds to the error of any difference between the runs, and can by itself fail a check.", "Spin–orbit coupling on Sn and Te can narrow the gap by tenths of an eV or more where their p or d states form a band edge, above all a degenerate one.", "The DFT code gives the quasiparticle levels, and our own scripts extrapolate them in plane waves and k-points and interpolate them onto a denser mesh of k-points.", "Coordinates of k are in the reciprocal axes of the conventional cell."], "caution": "Some of these results are doubtful; see the notes after them.", "values": {"band_gap_eV": 0.33, "gap_type": "direct", "valence_top_at": "zone-boundary point k = (0, 0.5, 0.5)", "conduction_bottom_at": "zone-boundary point k = (0, 0.5, 0.5)", "least_direct_gap_eV": 0.33, "numerical_error_eV": 0.06, "quasiparticle_weight_at_valence_top": 0.77, "quasiparticle_weight_at_conduction_bottom": 0.77, "gap_between_the_same_states_in_HSE06_eV": 0.24, "gap_between_the_same_states_with_bare_exchange_eV": 2.9, "band_gap_with_spin_orbit_eV": null}, "structure": {"cell": {"a": 4.478, "b": 4.32, "c": 6.234, "beta": 92.43}, "sites": [["Sn", "1a", 0, 0, 0], ["Ge", "1b", 0.4589, 0.5, 0.5198], ["Te", "1a", 0.0429, 0, 0.4858], ["Te", "1b", 0.5253, 0.5, 0.9706]], "relaxed_in": "r²SCAN+rVV10", "starting_structure": "an ordered model of a disordered alloy, made by putting other elements into a structure from the Materials Project or the Crystallography Open Database and relaxing it with the learned potential PET-OMat"}, "ground_state": {"method": "r²SCAN+rVV10", "program": "dft", "energy_above_hull_meV_per_atom": 34, "band_gap_eV": 0.14, "band_gap_with_spin_orbit_eV": 0.0, "magnetic_order": "none"}, "notes_on_the_results": {"notes": ["On 108 k-points, with the screening and the empty bands cut off at 100 eV, G₀W₀'s gap is an unconverged 0.22 eV. Extrapolating the mesh, from 64 and 108 points, changes that by +0.01 eV. Extrapolating the basis, by runs with harder PAW files and cutoffs of up to 260 eV on a coarser mesh, and by a remainder that is fitted to higher cutoffs in small cells, changes it by +0.10 eV. The numerical error is about ±0.06 eV, mostly from the basis.", "A gap as narrow as HSE06's screens too strongly, and one step of GW from it is unreliable.", "The gap with spin–orbit coupling isn't given as a value. The coupling leaves r²SCAN with little or no gap. Adding its shifts all the same would leave 0.22 eV, which may be far out."]}, "run_times": {"this_property": ["G₀W₀@HSE06 quasiparticle energies with their ground state, 2 runs (4 atoms, 304 bands, 100 eV screening cutoff): 32 s (64 k-points) and 57 s (108 k-points) on 16 vCPUs (AMD EPYC).", "HSE06 ground state for G₀W₀, with its SCF unconverged (4 atoms, 4 k-points): 9 s on 4 vCPUs (AMD EPYC).", "HSE06 ground state for G₀W₀, with its SCF unconverged, 3 runs (4 atoms, 4 k-points): 8 to 9 s each on 16 vCPUs (AMD EPYC), summing to 25 s.", "G₀W₀@HSE06 quasiparticle energies with their ground state (4 atoms, 4 k-points, 304 bands, 100 eV screening cutoff): 77 s on 4 vCPUs (Intel Xeon).", "G₀W₀@HSE06 quasiparticle energies with their ground state, 3 runs (4 atoms, 4 k-points): from 49 s (328 bands, 105 eV screening cutoff) to 3.5 min (1,181 bands, 260 eV screening cutoff) on 16 vCPUs (AMD EPYC), summing to 5.9 min.", "r²SCAN+rVV10 single point with band energies, 2 runs (4 atoms, 200 k-points): 15 s (bands at 54 k-points) and 27 s (bands at 1 k-point) on 4 vCPUs (Intel Xeon).", "r²SCAN single point, 2 runs (4 atoms): 5 s (72 k-points) and 12 s (336 k-points) on 4 vCPUs (AMD EPYC).", "r²SCAN single point with band energies, 4 runs (4 atoms, 200 k-points): from 9 s (bands at 5 k-points) to 18 s (bands at 313 k-points) on 4 vCPUs, summing to 48 s.", "r²SCAN+SOC single point with band energies (4 atoms, 120 k-points, with a search for the band edges over many further k-points): 10 s on 16 vCPUs (AMD EPYC).", "Together these used 2.3 vCPU-hours."]}}